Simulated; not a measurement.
{"fragment": "ZnCl2", "formula": "ZnCl2", "face": "Ru(0001)", "about": "Part of a network of reactions for the thermal atomic layer deposition of Ru on itself. The slab was cut from the crystal at rev-vdW-DF2's lattice (a = 2.711, c = 4.276 Å), and is 6.4 Å thick, with its lowest 50% of atoms held. In rev-vdW-DF2's tests of this slab with Cl, CO and an adatom, a finer k-mesh than the energies' moved an energy of adsorption by up to 0.01 eV (0.5%), a wider cell (where the site was the same) by 0.01 eV (0.6%), and more held layers by 0.07 eV (3.3%), where the percentages are of those energies' mean size.", "method": "Plane-wave PAW DFT. rev-vdW-DF2 made the structures and vibrations, from starts that learned potentials proposed, and r²SCAN+rVV10, optB88-vdW and RPBE are single points on those structures. optB88-vdW is close kin to rev-vdW-DF2, so their agreement shows little, and RPBE has no dispersion, so it binds large fragments too weakly. A star marks what is adsorbed. Each fragment is alone in its cell on a clean face, where a film that grows is crowded and rough. Energies are electronic, with no zero-point energy unless they say so. The slab is Ru64, with its lowest 32 atoms held, in a cell of 1.02 nm² by 25 Å, with a dipole correction. Its k-mesh is 2×2 shifted for structures and 3×3 shifted for energies, which are extrapolated from a Gaussian smearing of 0.2 eV. Each energy had a search for lower electronic states. rev-vdW-DF2's also tested for a magnet, and the other methods have spin only where it found one. Free molecules and solids were relaxed in rev-vdW-DF2 too, in cells and meshes of their own, and each method has one cutoff for them and the slab. Atoms count as bonded within 1.22 times the sum of their covalent radii plus 0.1 Å, and hollows of different stacking aren't told apart. Wavenumbers are with the slab held still, so by the reduced mass the stretch of a bond to one of its atoms is too low, by up to about half where that atom is much the lighter.", "search": "The learned potential PET-MAD relaxed 112 starts, which were made by docking it at random sites. It then tried 64 changes to the lowest. Another learned potential relaxed 144 more starts. DFT relaxed 5 of the proposed structures.", "known_errors": ["Against 9 binding energies of H, O and small molecules on Ru, Rh and Ir, derived from measurements, the mean absolute error was 0.33 eV (29% of the mean size) in rev-vdW-DF2, 0.49 (43%) in r²SCAN+rVV10, 0.33 (29%) in optB88-vdW and 0.29 (25%) in RPBE. In rev-vdW-DF2, all of them were too strong. RPBE's error is mostly that of NH₃ and two alkanes, which it binds too weakly or not at all. In rev-vdW-DF2, 7 differences between them of over 0.2 eV (0.61 on average) were 25% off, and 100% had the right sign. So rev-vdW-DF2 missed our pass mark (0.2 eV and 25%, with differences under 50% off and 85% right in sign). Trends between faces are barely tested. No measured case had a halogen, a precursor or a large ligand, or was on Mo or a compound.", "In all 26 whole reactions that were checked against tabulated enthalpies (of metal halides, carbonyls and RuO₄), all four methods put the way from the gaseous precursor to the film too far uphill, by a mean 1.6 to 1.9 eV a molecule (47% to 57% of the mean size). Their spread doesn't show this error, and how it's shared among the steps is unknown.", "A random 75 early fragments were searched again, about three times as hard and from another seed. In rev-vdW-DF2 that found a state over 0.1 eV lower (3% of a mean formation energy) in 6 of them, by at most 0.8 eV. The larger ones among them had had about 50 to 65 starts on PET-MAD, where later ones have 112."], "first_starts_that_became_something_else_on_PET-MAD": {"ZnCl* + Cl*": 51, "Zn* + 2 Cl*": 19}, "adsorption_energy_eV": {"reaction": "ZnCl2(g) → ZnCl2*", "rev-vdW-DF2": -1.94, "r²SCAN+rVV10": -2.26, "optB88-vdW": -1.96, "RPBE": -0.8, "range": "1.46 eV, 84% of their mean size (0.32 eV without RPBE)", "signs": "agree"}, "formation_energy_eV": {"reaction": "Zn(solid) + 2 HCl(g) → ZnCl2* + H2(g)", "rev-vdW-DF2": -2.73, "r²SCAN+rVV10": -2.99, "optB88-vdW": -2.84, "RPBE": -1.86, "range": "1.13 eV, 43% of their mean size (0.26 eV without RPBE)", "signs": "agree"}, "desorption": {"about": "Whole, by detailed balance with an ideal gas, assuming that every collision sticks with no barrier, on 15 sites a nm². It may react sooner. The adsorbate's atoms vibrate harmonically on a rigid slab, with imaginary modes and those under 50 cm⁻¹ raised to that, which understates the entropy of what is loosely bound.", "°C": [200, 300, 400], "rev-vdW-DF2_zero_point_change_on_adsorbing_eV": 0.0, "free_energy_of_adsorption_at_10_Pa_eV": {"rev-vdW-DF2": [-0.83, -0.6, -0.38], "r²SCAN+rVV10": [-1.14, -0.92, -0.7], "optB88-vdW": [-0.85, -0.63, -0.41], "RPBE": [0.32, 0.54, 0.76]}, "log10_rate_constant_per_s": {"rev-vdW-DF2": [-5.0, -1.5, 0.9], "r²SCAN+rVV10": [-8.3, -4.3, -1.5], "optB88-vdW": [-5.2, -1.7, 0.7], "RPBE": [7.2, 8.5, 9.4], "range": [15.5, 12.8, 10.9], "range_without_RPBE": [3.3, 2.8, 2.4]}}, "in_rev-vdW-DF2": {"bonded": "Zn to 2 Ru; Cl to 1 Ru (×2)", "bonds_to_the_slab_Å": {"Zn1–Ru(s)": [2.57, 2.58], "Cl2–Ru(s)": [2.52], "Cl3–Ru(s)": [2.51]}, "own_bonds_Å": {"Zn1–Cl2": 2.35, "Zn1–Cl3": 2.38}, "bader_charge_e": -0.33, "bader_charges_e": {"Zn1": 0.69, "Cl2": -0.51, "Cl3": -0.51}, "work_function_eV": {"clean": 5.3, "with_it": 5.28}, "d_band_centre_of_the_bonded_atoms_when_clean_eV": -1.46, "largest_move_of_a_slab_atom_Å": 0.07, "wavenumbers_cm-1": "9 25 44 71 97 133 166 216 254", "structure_Å": "Zn1 0.00 0.00 2.11; Cl2 -2.00 -1.16 2.59; Cl3 2.03 1.15 2.56; Ru(s) 0.75 -1.20 -0.04; Ru(s) -0.66 1.25 -0.04; Ru(s) -1.99 -1.15 0.07; Ru(s) 2.07 1.19 0.06"}, "doubts": ["Some of these results are doubtful; see the notes after them."], "notes_on_the_results": {"doubts": ["In DFT 4 of its 5 starts didn't stay whole, and the lowest of those became Zn* + 2 Cl*, so this minimum may be a high and short-lived one, whose energy is no guide to how strongly the face binds it."]}, "run_times": ["a search for a fragment's poses with the learned potential PET-MAD (67 atoms): 277 s on 16 vCPUs (Intel Xeon).", "relaxations with a learned potential, and not DFT (67 atoms): 14 s on one shared H100.", "rev-vdW-DF2 relaxation of a slab, 6 runs (64 to 67 atoms): 29 to 342 s each on 16 vCPUs (AMD EPYC, Intel Xeon).", "rev-vdW-DF2 single point on a slab, with a search for lower electronic states, 3 runs (64 to 67 atoms): 18 to 377 s each on 16 vCPUs (AMD EPYC, Intel Xeon).", "r²SCAN+rVV10 single point on a slab, with a search for lower electronic states, 2 runs (64 to 67 atoms): 115 to 128 s each on 16 vCPUs (AMD EPYC).", "optB88-vdW single point on a slab, with a search for lower electronic states, 2 runs (64 to 67 atoms): 35 to 72 s each on 16 vCPUs (AMD EPYC, Intel Xeon).", "RPBE single point on a slab, with a search for lower electronic states, 2 runs (64 to 67 atoms): 31 to 45 s each on 16 vCPUs (AMD EPYC, Intel Xeon).", "rev-vdW-DF2 force constants of an adsorbate by finite differences in the DFT code (67 atoms): 212 s on 16 vCPUs (AMD EPYC)."]}